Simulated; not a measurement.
{"formula": "SrP3", "space_group": "C2/m", "property": "quasiparticle band gap", "method": {"name": "G₀W₀ from r²SCAN, without phonons or spin–orbit coupling, but for the values that name the coupling", "program": "dft", "known_error": "In our tests on 44 semiconductors without heavy atoms, none an oxide, G₀W₀ from r²SCAN missed the measured band gap by 0.15 eV on average, and was more often too wide."}, "notes": ["For the gap with spin–orbit coupling, each band edge is moved as the coupling moves it in r²SCAN.", "The DFT code gives the quasiparticle levels, and our own scripts extrapolate them in plane waves and k-points and interpolate them onto a denser mesh of k-points.", "Coordinates of k are in the reciprocal axes of the conventional cell."], "caution": "Some of these results are doubtful; see the notes after them.", "structure": {"cell": {"a": 11.533, "b": 7.442, "c": 8.612, "beta": 103.82}, "sites": [["Sr", "4i", 0.0423, 0, 0.2401], ["Sr", "4i", 0.2933, 0, 0.7234], ["P", "4i", 0.3275, 0, 0.3396], ["P", "4i", 0.4154, 0, 0.1338], ["P", "8j", 0.0976, 0.263, 0.5235], ["P", "8j", 0.1513, 0.2476, 0.987]], "relaxed_in": "r²SCAN", "starting_structure": "a calculated one from the Materials Project"}, "values": {"band_gap_eV": 1.15, "gap_type": "indirect, but nearly direct", "valence_top_at": "near k = (0.67, 0, −0.17)", "conduction_bottom_at": "Γ", "least_direct_gap_eV": 1.17, "least_direct_gap_at": "Γ", "numerical_error_eV": 0.06, "quasiparticle_weight_at_valence_top": 0.76, "quasiparticle_weight_at_conduction_bottom": 0.78, "gap_between_the_same_states_in_r²SCAN_eV": 0.6, "gap_between_the_same_states_with_bare_exchange_eV": 5.7, "band_gap_with_spin_orbit_eV": 1.15, "least_direct_gap_with_spin_orbit_eV": 1.17}, "ground_state": {"method": "r²SCAN", "program": "dft", "energy_above_hull_meV_per_atom": 0, "band_gap_eV": 0.58, "magnetic_order": "none"}, "notes_on_the_results": {"notes": ["Other k-points, in another valley or along a flat band, lie so near an edge in energy that whether the gap is direct is too close to tell. Taken at face value, the valence band is 0.02 eV lower at Γ than at a point near k = (0.67, 0, −0.17), and the conduction band is 0.03 eV higher at the zone-boundary point k = (1, 0, −0.5) than at Γ.", "In r²SCAN the valence-band top is at Γ, where G₀W₀'s band is too near its own top to tell which is higher.", "On 36 k-points, with the screening and the empty bands cut off at 100 eV, G₀W₀'s gap is an unconverged 1.06 eV. Extrapolating the mesh, from 18 and 36 points, changes that by 0.00 eV. Extrapolating the basis, by runs with harder PAW files and cutoffs of up to 260 eV on a coarser mesh, and by a remainder that is fitted to higher cutoffs in small cells, changes it by +0.09 eV. An edge lies between the mesh's points, where the correction is interpolated. The numerical error is about ±0.06 eV, mostly from the basis.", "Spin–orbit coupling changes r²SCAN's gap by under 0.02 eV."]}, "run_times": {"this_property": ["G₀W₀@r²SCAN quasiparticle energies with their ground state, 3 runs (16 atoms): from 31 s (36 k-points, 865 bands, 100 eV screening cutoff) to 93 s (3 k-points, 3,467 bands, 260 eV screening cutoff) on 16 vCPUs, summing to 2.6 min.", "G₀W₀@r²SCAN quasiparticle energies with their ground state, 3 runs (16 atoms, 3 k-points): from 13 s (865 bands, 100 eV screening cutoff) to 1.9 min (1,777 bands, 165 eV screening cutoff) on 4 vCPUs, summing to 3.0 min.", "r²SCAN single point with band energies (16 atoms, 72 k-points, bands at 13 k-points): 8 s on 16 vCPUs (Intel Xeon).", "r²SCAN+SOC single point with band energies (16 atoms, 48 k-points, with a search for the band edges over many further k-points): 16 s on 16 vCPUs (Intel Xeon).", "Together these used 60 vCPU-minutes."]}}